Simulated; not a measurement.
{"formula": "CuAuAl2O4", "space_group": "P-6m2", "property": "piezoelectric response", "method": {"name": "r²SCAN, from the Berry phases and stresses of strained cells, the Born charges and the vibrations at Γ, at 0 K", "program": "dft", "known_error": "In our tests of r²SCAN on three crystals like wurtzite, d₃₃ was 2 to 20% from the measured one, and a soft crystal's coefficients, or those whose electrons' and atoms' parts largely cancel, can be much further off."}, "notes": ["The coefficients are the independent ones of one domain, in Voigt's notation, with x along a and y in the plane of a and b. e is for a held strain, and d for a free crystal. Both change sign in the inverted crystal.", "The values leave out spin–orbit coupling.", "The remaining notes are on the crystal's structure and ground state.", "r²SCAN binds monovalent Cu in oxides too weakly against divalent Cu and the metal, by about 0.1 eV for each Cu atom in our test against measurement. So it makes Cu₂O unstable against CuO and Cu, though the real one is stable.", "r²SCAN puts Cu's and Ag's filled d levels too high, so such a compound's gap is typically 0.8 to 1.5 eV too narrow, and can close."], "caution": "Some of these results are doubtful; see the notes after them.", "structure": {"cell": {"a": 2.875, "c": 11.766}, "sites": [["Cu", "1a", 0, 0, 0], ["Au", "1d", "1/3", "2/3", 0.5], ["Al", "2i", "2/3", "1/3", 0.2394], ["O", "2g", 0, 0, 0.158], ["O", "2h", "1/3", "2/3", 0.3198]], "relaxed_in": "r²SCAN", "starting_structure": "a calculated one from the Open Quantum Materials Database"}, "values": {"largest_longitudinal_e_C_per_m2": 0.05, "largest_longitudinal_d_pC_per_N": 0.2, "largest_shear_d_pC_per_N": 0.5, "size_of_hydrostatic_d_pC_per_N": 0.0, "largest_longitudinal_g_mV_m_per_N": 2.2, "largest_thickness_coupling_k2_percent": 0.0, "largest_shear_thickness_coupling_k2_percent": 0.0, "largest_clamped_film_e31f_C_per_m2": 0.07, "largest_harvesting_figure_GPa": 0.05, "e_C_per_m2": {"e22": -0.05}, "d_pC_per_N": {"d22": -0.2}, "elastic_constants_GPa": {"C11": 326, "C12": 94.7, "C13": 96.8, "C33": 547, "C44": 37.7}}, "ground_state": {"method": "r²SCAN", "program": "dft", "energy_above_hull_meV_per_atom": 77, "magnetic_order": "none"}, "notes_on_the_results": {"notes": ["The longitudinal e is largest in size along the lattice's [1 −1 0], at −0.05 C/m². Of that, +0.01 comes from the electrons with the atoms held, and −0.06 from the atoms' shifts, to which the vibration at 497 cm⁻¹ (52% O and 48% Al, by kinetic energy) gives −0.05.", "A plate's most nearly longitudinal thickness vibration has a coupling k² of under 0.1%, however the plate is cut. A shear thickness vibration's k² is under 0.1% in any cut.", "In a film that its substrate holds in the plane, the transverse coefficient e₃₁,f, which is the charge on its faces for a stretch in the plane, is up to 0.07 C/m² in size, with the film's normal along the lattice's [1 −1 0]. With that normal, e₃₁,f is +0.07 C/m² for a stretch along (x, y, z) = (0.50, 0.87, 0.00), against +0.02 for one across that. Of the +0.07, −0.02 comes from the electrons with the atoms held, and +0.09 from the atoms' shifts, to which the vibration at 497 cm⁻¹ (52% O and 48% Al, by kinetic energy) gives +0.06. The harvesting figure e₃₁,f²/ε is under 0.1 GPa.", "In size, the largest longitudinal d is 0.2 pC/N, along the lattice's [1 −1 0]. The largest voltage coefficient g of a plate with electrodes on its faces, which is d over the free crystal's permittivity, both along its normal, is 2.2 mV m/N, along the lattice's [1 −1 0]. The largest shear coefficient of any cut is 0.5 pC/N in size, with the field along a, and the shear in a plane that contains the field. The crystal isn't polar, so an equal pressure on all sides gives no polarisation.", "No total e here reaches 0.1 C/m², and two programs' values can differ by 0.02 C/m², so e and the figures that follow from it are rough.", "A run warned that its k-mesh is coarse for the Berry phase, since the states at two neighbouring points overlap by only 0.70. So e and the figures that follow from it may be off, by an amount that we haven't tested."]}, "run_times": {"this_property": ["r²SCAN DFPT Γ-point phonons, permittivity and Born charges with their ground state (8 atoms, 300 k-points, further k-points of its own for the field's response): 49 s on 16 vCPUs (Intel Xeon).", "r²SCAN single point with Berry-phase polarisation, 5 runs (8 atoms, 243 k-points): 9 to 16 s each on 4 vCPUs (Intel Xeon), summing to 61 s.", "Together these used 17 vCPU-minutes."]}}